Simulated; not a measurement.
{"formula": "TaNb3Se2", "space_group": "C2/m", "property": "band gap", "method": {"name": "HSE06, without phonons or spin–orbit coupling", "program": "dft", "known_error": "In our tests HSE06 closed several narrow gaps, of up to 0.3 eV, and an optical one of 0.75 eV. A zero can also be false where the real crystal has a lower symmetry."}, "notes": ["The calculation keeps the crystal's symmetry, so it could miss a gap that needs orbitals or charges to order, or atoms to pair."], "structure": {"cell": {"a": 14.043, "b": 3.429, "c": 9.338, "beta": 92.38}, "sites": [["Ta", "4i", 0.2442, 0, 0.3776], ["Nb", "4i", 0.0858, 0, 0.6461], ["Nb", "4i", 0.2826, 0, 0.8771], ["Nb", "4i", 0.4148, 0, 0.6011], ["Se", "4i", 0.0766, 0, 0.186], ["Se", "4i", 0.3603, 0, 0.1399]], "relaxed_in": "r²SCAN", "starting_structure": "a calculated one, made by putting other elements into a structure from the Materials Project or the Crystallography Open Database and relaxing it with the learned potential PET-OMat"}, "values": {"band_gap_eV": 0.0, "band_gap_with_spin_orbit_eV": null}, "ground_state": {"method": "r²SCAN", "program": "dft", "energy_above_hull_meV_per_atom": 11, "band_gap_eV": 0.0, "band_gap_with_spin_orbit_eV": 0.0, "magnetic_order": "none"}, "notes_on_the_results": {"notes": ["HSE06 with spin–orbit coupling wasn't run, since so plain a metal would have no gap with it either."]}, "run_times": {"this_property": ["HSE06 single point with band energies (12 atoms, 81 k-points, bands at 15 k-points): 48 s on 16 vCPUs (AMD EPYC).", "HSE06 single point (12 atoms, 81 k-points): 32 s on 16 vCPUs (AMD EPYC).", "Together these used 21 vCPU-minutes."]}}